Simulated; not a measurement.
{"formula": "SrCuSn2", "space_group": "Cmcm", "property": "electric field gradients and quadrupole couplings", "method": {"name": "r²SCAN", "program": "dft", "known_error": "In our tests on 74 crystals, 83 quadrupole couplings of various elements lay typically 10% from the measured ones, and within 25% four times in five, though small ones can be far off."}, "notes": ["The gradients are for atoms at rest. Vzz is the tensor's principal value of largest size. A coupling is the size of eQVzz/h, for the isotope's tabulated quadrupole moment Q (Stone, IAEA, INDC(NDS)-0833, 2021). A site's number counts its element's sites in the structure's order.", "Spin–orbit coupling is left out, which can move the gradients at and beside Sn. In our tests it moved some heavy elements' by next to nothing, and Bi's in Bi₂Se₃ by over half."], "caution": "Some of these results are doubtful; see the notes after them.", "structure": {"cell": {"a": 4.619, "b": 19.368, "c": 4.556}, "sites": [["Sr", "4c", 0, 0.1082, 0.25], ["Cu", "4c", 0, 0.3241, 0.25], ["Sn", "4c", 0, 0.4567, 0.25], ["Sn", "4c", 0, 0.75, 0.25]], "relaxed_in": "r²SCAN", "starting_structure": "a measured one from the Crystallography Open Database"}, "values": {"sites": {"Sr": {"Vzz_1e21_V_per_m2": -1.88, "asymmetry": 0.79, "isotope": "87Sr", "quadrupole_coupling_size_MHz": 13.8, "highest_NQR_line_MHz": 2.19}, "Cu": {"Vzz_1e21_V_per_m2": -1.4, "asymmetry": 0.02, "Vzz_axis": "along b (towards a neighbouring Sn)", "isotope": "63Cu", "quadrupole_coupling_size_MHz": 7.46, "highest_NQR_line_MHz": 3.73}, "Sn1": {"Vzz_1e21_V_per_m2": 8.87, "asymmetry": 0.14}, "Sn2": {"Vzz_1e21_V_per_m2": -18.5, "asymmetry": 0.14}}}, "ground_state": {"method": "r²SCAN", "program": "dft", "energy_above_hull_meV_per_atom": 0, "magnetic_order": "none"}, "notes_on_the_results": {"notes": ["At Cu, a coarser mesh of k-points changes the gradient by 6%.", "By Löwdin's projections, Cu's d orbitals hold 9.74 electrons, and dxy + dx²−y² − (dxz + dyz)/2 − dz² is −0.01, with z along the axis of Vzz. These counts move charge from anions to cations, so they compare only between sites with like neighbours, and to about 0.03 electron. A positive imbalance makes Vzz more positive, but uneven p orbitals, which aren't counted, often outweigh it.", "At Sr, Sn1 and Sn2, a coarser mesh of k-points may change the gradient by up to a quarter, or by 0.04 × 10²¹ V/m² where it is small."]}, "run_times": {"this_property": ["r²SCAN single point with electric field gradients, 2 runs (8 atoms): 7 s (896 k-points) and 11 s (1,872 k-points) on 16 vCPUs (AMD EPYC).", "r²SCAN single point (8 atoms, 448 k-points): 16 s on 4 vCPUs (AMD EPYC).", "Together these used 5.9 vCPU-minutes."]}}